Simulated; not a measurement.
{"formula": "GdScO3", "space_group": "Pnma", "property": "relaxed structure and ground state", "method": {"name": "revPBE", "program": "dft", "in_general": "The crystal is relaxed with density functional theory in a plane-wave PAW code, using revPBE, a GGA functional, with spin. DFT starts from a learned potential's guess (PET-MAD or PET-OMat) where that lies near the starting structure, and from the starting structure too where the guess goes far. A few collinear magnetic orders are tried wherever a moment survives, and the relaxation keeps the starting symmetry unless such an order lowers it. All this is at 0 K, for perfectly ordered crystals, without zero-point energy, spin–orbit coupling, a Hubbard U or long-range dispersion forces."}, "structure": {"cell": {"a": 5.804, "b": 8.086, "c": 5.544}, "sites": [["Gd", "4c", 0.0581, 0.25, 0.4813], ["Sc", "4a", 0, 0, 0], ["O", "4c", 0.4476, 0.25, 0.6242], ["O", "8d", 0.1962, 0.5655, 0.6945]], "relaxed_in": "revPBE", "starting_structure": "a measured one from the Crystallography Open Database", "before_relaxation": {"space_group": "Pnma", "cell": {"a": 5.742, "b": 7.926, "c": 5.482}, "sites": [["Gd", "4c", 0.0594, 0.25, 0.4839], ["Sc", "4a", 0, 0, 0], ["O", "4c", 0.4494, 0.25, 0.6201], ["O", "8d", 0.1956, 0.5623, 0.6927]]}}, "values": {"volume_Å3_per_atom": 13.01, "density_g_per_cm3": 6.39, "formation_energy_eV_per_atom": -3.325, "band_gap_eV": 3.27, "least_direct_gap_eV": 3.27, "magnetic_order": "antiferromagnetic", "net_spin_moment_μB_per_formula_unit": 0.0, "largest_atomic_spin_moment_μB": 6.79}, "measured": ["Measured at an unlisted temperature: a = 5.742 Å, b = 7.926 Å and c = 5.482 Å (Zhurnal Neorganicheskoi Khimii 32, 2087, 1987; COD 1539552). The relaxed volume is 4.3% larger. In the measured cell, the relaxed fractional coordinates put every atom within 0.03 Å of its measured place."], "notes_on_the_results": {"notes": ["Relaxed GdScO₃: space group Pnma, 20 atoms in the primitive cell, 13.01 Å³ per atom, 6.39 g/cm³", "Neighbours: Gd has 8 O (6 at 2.28 to 2.61 and 2 at 2.92 Å) [1 more O at 3.42 Å]. Sc has 6 O (2 at 2.11, 2 at 2.13 and 2 at 2.16 Å) [ScO₆ octahedron, angles 87 to 93°]. O1 has 2 Sc at 2.16 Å and 2 Gd at 2.28 and 2.40 Å. O2 has 2 Sc at 2.11 and 2.13 Å and 3 Gd (1 at 2.31, 1 at 2.61 and 1 at 2.92 Å). The shortest Gd–Sc distance is 3.27 Å and Gd–Gd 3.87 Å.", "Formation energy: −3.325 eV per atom, from ferromagnetic hcp Gd (space group P6_3/mmc), hcp Sc (space group P6_3/mmc, ferromagnetic in revPBE, unlike the real metal) and O₂ molecules.", "Magnetism: antiferromagnetic, with no net moment. Spins are opposed in all of the Gd–Gd pairs at 3.87 Å and in all at 4.10 Å. The spins form alternating (110) layers, 2.4 Å apart. The pairs that O bridges at over 140° are Gd–O–Gd at 5.38 Å (154°), all parallel. The moments within atomic spheres, whose radii are about 0.4 of each atom's shortest bond and so grow with it, are Gd ±6.79 μB.", "This is the lowest state found from 14 collinear starts. On the structure relaxed from parallel spins, rougher runs with fewer k-points give the states these energies in meV per Gd, by the share of Gd–Gd pairs that are opposed: this order (all at 3.87 Å, all at 4.10 Å, all at 4.16 Å and none at 5.38 Å), −2.4; all at 3.87 Å, half at 4.10 Å, all at 4.16 Å and half at 5.38 Å, −2.0; all at 3.87 Å, none at 4.10 Å, all at 4.16 Å and all at 5.38 Å, −1.6; half at 3.87 Å, all at 4.10 Å, half at 4.16 Å and half at 5.38 Å, −1.6; parallel, 0. With the full k-points, and relaxed only where that promised a gain, this state lies 2.4 meV per Gd below parallel spins. This order promised next to none, so its structure is the one to which the parallel start relaxed. The list leaves out further states, from −1.4 up.", "Band gap (revPBE): 3.27 eV, direct, at Γ. The conduction bands are as low at the zone-boundary point k = (0.5, 0.5, 0.5), to within 0.01 eV. Here k is in the reciprocal axes of the conventional cell."]}, "run_times": {"this_calculation": ["revPBE single point, 17 runs (spin-polarised): from 9 s (20 atoms, 24 k-points, light settings) to 85 s (20 atoms, 150 k-points) on 4 vCPUs, summing to 6.8 min.", "revPBE single point, 3 runs (spin-polarised): from 12 s (40 atoms, 12 k-points, light settings) to 23 s (20 atoms, 150 k-points) on 16 vCPUs (AMD EPYC), summing to 48 s.", "revPBE relaxation (20 atoms, 36 k-points, spin-polarised, 7 steps): 12 s on 16 vCPUs (Intel Xeon).", "revPBE single point with band energies, 2 runs (20 atoms, 150 k-points, spin-polarised): 23 s (bands at 72 k-points) and 31 s (bands at 15 k-points) on 16 vCPUs.", "Together these used 58 vCPU-minutes."]}}